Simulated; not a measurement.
{"formula": "La", "space_group": "P6_3/mmc", "property": "lattice thermal conductivity", "of": {"temperature_K": 300}, "method": {"name": "harmonic phonons by finite displacements in r²SCAN", "program": "Our DFT code for the forces and phonopy 4.13 for the interpolation, with our own scripts for the force constants and sums", "known_error": "In our tests of r²SCAN, 11 of 136 crystals with a measured structure had an imaginary mode, and in 7 crystals whose lowest mode was at 20i to 73i cm⁻¹, VASP's lay within 9 cm⁻¹ of it."}, "notes": ["The electrons are smeared by 0.15 eV, which weakens any anomaly that comes from the Fermi surface.", "In a metal an imaginary mode can depend on the functional: in our test on a compound without moments, one of about 70i cm⁻¹ in r²SCAN was a real 75 in PBEsol.", "The k-points can move a metal's low modes far: in our tests a denser mesh raised one by half in one metal, and made a large imaginary one real in another."], "values": {"conductivity_W_per_m_K": null}, "structure": {"cell": {"a": 3.782, "c": 12.036}, "sites": [["La", "2a", 0, 0, 0], ["La", "2c", "1/3", "2/3", 0.25]], "relaxed_in": "r²SCAN", "starting_structure": "a measured one from the Crystallography Open Database"}, "ground_state": {"method": "r²SCAN", "program": "our DFT code", "energy_above_hull_meV_per_atom": 0, "magnetic_order": "none"}, "notes_on_the_results": {"notes": ["No conductivity was calculated, since the Boltzmann equation needs every phonon to be real.", "There are imaginary modes at 1 of the 8 wavevectors that were calculated. The lowest calculated mode is 13i cm⁻¹ at M. It moves the atoms mostly perpendicular to c. So the crystal, as calculated, would probably distort at 0 K, unless zero-point motion prevents it. Heat can make such a structure stable, which harmonic phonons can't show."]}, "run_times": {"this_property": ["Our DFT code, r²SCAN single point, 2 runs (4 atoms): 21 s (1,536 k-points) and 28 s (4,608 k-points) on 4 vCPUs (AMD EPYC).", "Our DFT code, r²SCAN single point, 24 runs: from 36 s (4 atoms, 1,536 k-points) to 3.7 min (8 atoms, 2,304 k-points) on 16 vCPUs (AMD EPYC), summing to 54 min.", "phonopy, phonon spectrum and thermal properties from given force constants (4 atoms): 2 s on 4 vCPUs (AMD EPYC).", "phonopy, phonon density of states from given force constants (4 atoms): 1 s on 4 vCPUs (AMD EPYC).", "Together these used 14 vCPU-hours."]}}